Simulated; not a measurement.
{"formula": "La6RuBr10", "space_group": "P-1", "property": "refractive index and optical absorption", "method": {"name": "r²SCAN+rVV10 by independent particles, moved to HSE06's gap, without excitons, local fields, phonons or spin–orbit coupling", "program": "dft", "known_error": "In our tests on 54 crystals with direct gaps over 1.2 eV, it missed the refractive index measured below the gap by 3% on average, while Abbe numbers were about a quarter too high, and absorption near the edge was often only half the measured."}, "notes": ["r²SCAN+rVV10 misplaces the f levels of La, so the transitions from or to them are unreliable.", "The onsets share the error of HSE06's gap. In our tests on 13 compounds of Ru, Rh or Os without moments, to which it gave under 2.3 eV, HSE06's gap was always wider than the measured one, by 0.35 eV on average.", "Coordinates of k are in the reciprocal axes of the conventional cell."], "caution": "Some of these results are doubtful; see the notes after them.", "values": {"refractive_index_at_long_wavelengths": 2.76, "electronic_permittivity": 7.61, "refractive_index_at_589_nm": 2.29, "refractive_index_at_589_nm_by_polarisation": {"at 33° from a": 1.94, "at 34° from c": 2.27, "at 18° from b": 2.61}, "birefringence_at_long_wavelengths": 0.257, "birefringence_at_589_nm": 0.673, "abbe_number": null, "onset_of_direct_absorption_at_1_per_μm_eV": 0.82, "onset_above_band_gap_eV": 0.08, "onset_of_direct_absorption_at_10_per_μm_eV": 1.04, "direct_absorption_at_589_nm_per_μm": 8.0, "efficiency_of_an_ideal_solar_cell_0.5_μm_thick_by_direct_absorption_percent": 22.1}, "structure": {"cell": {"a": 7.866, "b": 9.136, "c": 9.917, "alpha": 118.95, "beta": 106.77, "gamma": 98.75}, "sites": [["La", "2i", 0.0009, 0.8427, 0.6513], ["La", "2i", 0.1166, 0.7672, 0.0383], ["La", "2i", 0.3989, 0.2534, 0.1766], ["Ru", "1a", 0, 0, 0], ["Br", "2i", 0.1306, 0.8767, 0.3849], ["Br", "2i", 0.1556, 0.5747, 0.7032], ["Br", "2i", 0.2694, 0.4648, 0.0431], ["Br", "2i", 0.4312, 0.3146, 0.5129], ["Br", "2i", 0.4473, 0.0483, 0.8307]], "relaxed_in": "r²SCAN+rVV10", "starting_structure": "a guess, made by putting other elements into another crystal's structure, and relaxing or resizing it with learned potentials"}, "ground_state": {"method": "r²SCAN+rVV10", "program": "dft", "energy_above_hull_meV_per_atom": 5, "magnetic_order": "none"}, "notes_on_the_results": {"notes": ["Every transition is moved up by 0.41 eV, which makes the least direct gap 0.82 eV, as in HSE06. The band gap in HSE06 is 0.74 eV, and without phonons nothing is absorbed between the two.", "The transition across r²SCAN+rVV10's least direct gap, at a point near k = (−0.3, 0.03, 0.21), is weak: its Kane energy 2|p|²/m is 0.07 eV, as a mean over polarisations. No transition at that point up to 3.0 eV higher has a mean Kane energy of 1 eV.", "The polarisations' onsets lie close together: their spread, from where one reaches 1 per μm to where all do, is 0.04 eV.", "Up to 8 eV, the mean ε₂, smoothed by 0.1 eV, has 5 peaks, of which the lowest in energy and the most prominent are 4.4 at 1.0 eV, 4.4 at 1.6 eV, 4.9 at 3.4 eV and 4.6 at 4.8 eV.", "Light of 589 nm lies above the direct gap, so the index there is the real part of a complex one, which we haven't tested and which can change fast with the wavelength. The mean index rises by 0.2419 from 656 to 486 nm, for an Abbe number of 5.4, which doesn't count, since the crystal absorbs at or near those wavelengths.", "Sunlight (AM1.5G) offers 58.3 mA/cm² above the band gap of 0.74 eV, of which a film 500 nm thick on a mirror, with no reflection at its front, absorbs 52.4 by direct transitions. With only the radiative loss of a perfect absorber with that gap, a film's efficiency would be 22.1%.", "The remaining notes are on the crystal's structure and ground state.", "The crystal's relaxation moved far from the starting structure.", "In r²SCAN+rVV10, a gap as narrow as this crystal's is often half the real one, or less."]}, "run_times": {"this_property": ["HSE06 single point with band energies (17 atoms, 3×3×3 k-mesh, bands at 9 k-points): 40 s on 32 vCPUs (Intel Xeon).", "HSE06 single point (17 atoms, 3×3×3 k-mesh): 30 s on 32 vCPUs (Intel Xeon).", "r²SCAN+rVV10 single point with independent-particle optics (17 atoms, 72 k-points, 250 bands, k·p interpolation between the k-points): 3.2 min on 16 vCPUs (Intel Xeon).", "r²SCAN+rVV10 single point with independent-particle optics (17 atoms, 72 k-points, 1 k-point for the optics, 100 empty bands): 61 s on 16 vCPUs (Intel Xeon).", "Together these used 1.7 vCPU-hours."]}}